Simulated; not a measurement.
{"formula": "CaPtAl11", "space_group": "C2/m", "property": "optical response and colour of a metal", "method": {"name": "r²SCAN", "program": "dft", "known_error": "In our tests on 21 metals, its reflectance near 633 nm missed the measured one by 4 percentage points in the median, but by 19 to 28 in copper, TiN and AuAl₂, and in an earlier test by 38 in VN."}, "notes": ["The spectrum is that of independent particles, without local fields or spin–orbit coupling. The free electrons' damping isn't calculated, but taken as 0.1 eV. The transitions between bands are smeared by 0.1 eV, and their lifetimes, which would smooth peaks and dips, are left out.", "A reflectance is a flat surface's at normal incidence, and the colour is that of its mirror reflection in daylight. They and ε are means over polarisations. The film is free-standing and has that mean ε, and the sunlight is AM1.5G. The sphere is far smaller than the wavelength, and a value for a range is a mean over photon energy.", "The lowest plasmon is taken as the first energy at which ε₁ rises through zero with an ε₂ under 2, or under 5 if that zero is sharp. The strongest peak of energy loss can lie far higher. Over 8 eV ε₁ often grazes zero, so the plasmon can be many eV wide, and another zero could have counted. Its energy hasn't been tested against measurement."], "values": {"unscreened_plasma_energy_of_free_electrons_eV": 6.17, "least_unscreened_plasma_energy_over_polarisations_eV": 5.07, "polarisation_of_plasmon_and_onset": "in the direction in which the crystal conducts best", "lowest_plasmon_eV": 15.63, "interband_onset_eV": null, "reflectance_percent": {"450 nm": 77, "550 nm": 77, "633 nm": 78, "650 nm": 78}, "permittivity_at_633_nm": {"ε1": -26, "ε2": 30}, "interband_ε2": {"0.5 eV": 163, "0.75 eV": 105, "1 eV": 76, "1.25 eV": 57, "1.5 eV": 44, "2 eV": 29, "3 eV": 13, "5 eV": 4.1}, "plasmonic_quality_−ε1/ε2_at_633_nm": 0.85, "colour_CIELAB": {"L*": 90, "a*": 0, "b*": 0, "C*": 0}, "sunlight_absorbed_by_an_opaque_piece_percent": 21, "daylight_through_a_10_nm_film_percent": 12, "width_of_hyperbolic_range_eV": 0.0, "absorption_of_a_small_sphere_in_water_um2_per_um3": {"400 to 700 nm": 7.1, "700 to 1350 nm": 1.9}, "mean_interband_ε2_from_800_to_2500_nm": 82}, "structure": {"cell": {"a": 5.202, "b": 12.762, "c": 7.155, "beta": 110.27}, "sites": [["Ca", "2a", 0, 0, 0], ["Pt", "2d", 0, 0.5, 0.5], ["Al", "2c", 0, 0, 0.5], ["Al", "4e", 0.25, 0.25, 0], ["Al", "8j", 0.1095, 0.3905, 0.2253], ["Al", "8j", 0.1727, 0.1767, 0.3555]], "relaxed_in": "r²SCAN", "starting_structure": "a calculated one from the Alexandria database"}, "ground_state": {"method": "r²SCAN", "program": "dft", "energy_above_hull_meV_per_atom": 88, "magnetic_order": "none"}, "notes_on_the_results": {"notes": ["The free electrons' plasma energy is 6.17 eV (7.3 nearly perpendicular to the ab plane, 5.9 at 10° from a and 5.1 along b). The plasmon is given for light polarised in the direction in which the crystal conducts best. With the transitions between bands, the lowest plasmon lies at 15.63 eV, where that polarisation's ε₁ rises through zero and ε₂, with the free electrons' part, is 0.25.", "For light polarised in the direction in which the crystal conducts best, the ε₂ of the transitions between bands is already over 1 at 0.3 eV, the lowest energy that is looked at, so no onset is given. A clear window, in which it stays under 1 just above the plasmon, is looked for only where the plasmon lies under 5 eV.", "At 633 nm, depending on the polarisation, the reflectance runs from 73 to 83%, a contrast of 10 points.", "The absorption of a small sphere of it in water has no strong, clear peak between 0.5 and 5 eV, but rises to 77 μm² per μm³ by 5 eV. The sphere's plasmon needs ε₁ near −3.5 and a small ε₂."]}, "run_times": {"this_property": ["r²SCAN single point with independent-particle optics (13 atoms, 324 k-points, 110 bands, k·p interpolation between the k-points): 40 s on 16 vCPUs (AMD EPYC)."]}}